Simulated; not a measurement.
{"formula": "CuAlCOCl4", "space_group": "P-1", "property": "electronic permittivity and Born charges", "method": {"name": "HSE06 perturbation theory, with the ions held, on the structure from r²SCAN+rVV10", "program": "dft", "known_error": "In our tests of HSE06 on 19 crystals without moments, the electronic permittivity was typically 2% from the measured one, and at worst 35% too low."}, "notes": ["The indices and the reflectance, at normal incidence, hold well below the gap and above the vibrations, and the polarisability is by Clausius and Mossotti's relation. A single permittivity is a mean over directions, and the single index and the reflectance follow from the mean electronic permittivity. The principal indices are listed lowest first, and the birefringence is their spread.", "Tensors have x along a and y in the plane of a and b, and a Born tensor is that of the atom at its site's listed position, with a row for each direction of the field. An element's sites are numbered in the structure's order.", "The structure's stability wasn't tested in HSE06.", "The remaining notes are on the crystal's structure and ground state.", "r²SCAN binds monovalent Cu in halides too weakly against divalent Cu and the metal, by 0.3 to 0.5 eV for each Cu atom in our tests against measurement. So it makes the real CuCl, CuBr and CuI unstable, and halides with less Cu too stable.", "r²SCAN+rVV10 puts Cu's and Ag's filled d levels too high, so such a compound's gap is typically 1 to 2 eV too narrow, and can close."], "caution": "The crystal's structure or ground state is in some doubt; see the notes after the results.", "values": {"electronic_permittivity": 2.64, "refractive_index": 1.62, "principal_refractive_indices": [1.602, 1.619, 1.65], "birefringence": 0.048, "reflectance_below_the_gap": 0.057, "electronic_polarisability_Å3_per_formula_unit": 15.3, "electronic_permittivity_tensor": [[2.63, 0.03, 0.01], [0.03, 2.71, 0.02], [0.01, 0.02, 2.57]], "born_charges_e": [{"site": "Cu", "mean": 0.76, "tensor": [[1.29, -0.16, 0.03], [-0.16, -0.12, -0.06], [0.02, 0, 1.11]]}, {"site": "Al", "mean": 2.46, "tensor": [[2.72, 0, 0], [0.02, 2.32, 0.26], [0.02, -0.16, 2.33]]}, {"site": "C", "mean": 0.95, "tensor": [[0.09, 0.39, 0.03], [0.46, 2.56, 0.15], [0.06, 0.23, 0.2]]}, {"site": "O", "mean": -0.66, "tensor": [[-0.12, -0.3, -0.03], [-0.36, -1.74, -0.11], [-0.05, -0.16, -0.13]]}, {"site": "Cl1", "mean": -0.91, "tensor": [[-1.41, -0.4, -0.2], [-0.33, -0.54, -0.14], [-0.15, -0.05, -0.78]]}, {"site": "Cl2", "mean": -0.85, "tensor": [[-0.57, 0.06, 0], [0.05, -1.32, -0.14], [-0.01, -0.07, -0.66]]}, {"site": "Cl3", "mean": -0.84, "tensor": [[-0.59, 0.03, -0.03], [0.01, -0.62, 0.11], [-0.03, 0.19, -1.31]]}, {"site": "Cl4", "mean": -0.91, "tensor": [[-1.42, 0.37, 0.21], [0.31, -0.54, -0.07], [0.15, 0.01, -0.76]]}]}, "structure": {"cell": {"a": 6.889, "b": 6.664, "c": 8.443, "alpha": 69.93, "beta": 84.7, "gamma": 86.1}, "sites": [["Cu", "2i", 0.2421, 0.0266, 0.2256], ["Al", "2i", 0.2497, 0.214, 0.7612], ["C", "2i", 0.2639, 0.294, 0.2265], ["O", "2i", 0.2859, 0.4562, 0.2359], ["Cl", "2i", 0.0195, 0.1814, 0.6139], ["Cl", "2i", 0.211, 0.4964, 0.8212], ["Cl", "2i", 0.2569, 0.9266, 0.9846], ["Cl", "2i", 0.4824, 0.7912, 0.3926]], "relaxed_in": "r²SCAN+rVV10", "starting_structure": "a calculated one from the Materials Cloud three-dimensional crystals database, as copied in the data set Massive Atomic Diversity"}, "ground_state": {"method": "r²SCAN+rVV10", "program": "dft", "energy_above_hull_meV_per_atom": 134, "magnetic_order": "none"}, "notes_on_the_results": {"notes": ["The remaining notes are on the crystal's structure and ground state.", "The crystal's relaxation moved far from the starting structure."]}, "run_times": {"this_property": ["HSE06 single point (16 atoms, 12 k-points): 14 s on 16 vCPUs (Intel Xeon).", "HSE06 DFPT permittivity and Born charges with their ground state (16 atoms, 12 k-points, further k-points of its own for the field's response): 88 s on 16 vCPUs (Intel Xeon).", "Together these used 27 vCPU-minutes."]}}